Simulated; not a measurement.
{"property": "core-level binding energies and their shifts (XPS)", "surface": "Ir(111), with a quarter layer of O in fcc hollows (2×2)", "species": "CF2 (difluorocarbene), adsorbed whole. Its C is bonded to 1 Ir of the surface.", "structure_from": "r²SCAN+rVV10 in our DFT code relaxed it, after a search with a learned potential. It's the lowest structure found in which the adsorbate stays whole, but the search also met a lower product of a reaction. In that functional it lies at -3.03 eV from the clean slab and the free adsorbate.", "series": ["Core levels after adsorption of CFx on Ir(111), with a quarter layer of O in fcc hollows (2×2), changing the number of F", "Core levels after adsorption of CF2 on metals with adsorbed O, changing the metal, with its usual cover of O"], "slab": "The slab was cut from the bulk crystal, with 4 atomic layers. The lowest 2 are held at the bulk's places. Here its cell has 64 Ir, 4 O, C and 2 F in all, on 1.02 nm², which makes 0.98 of the added species per nm².", "definition": "A binding energy is the energy that takes one electron out of that atom's core shell, with the other electrons relaxed and the nuclei held, as in the main line of an X-ray photoelectron spectrum (XPS). It counts from the Fermi level. For a shift from a gas, the clean face's work function is added. A shift is this line less the other, so that a positive one is a higher binding energy. Its initial-state part is the change in the depth of the shell's Kohn–Sham level without a hole, and its final-state part is the rest, which is negative where the hole is better screened. Satellites, multiplets and vibrations are left out.", "method": "Plane-wave PAW DFT in VASP 6.6.1, in r²SCAN, RPBE and PBEsol, all on that one structure, with a cutoff of 450 eV, real-space projectors, Gaussian smearing of 0.15 eV, a shifted 3×3 mesh, and the Coulomb kernel cut off across the vacuum. The PAW files are Ir, O, C and F. Each energy is the difference of two self-consistent total energies, with and without the hole (ΔSCF). The hole is spherical and has no spin, and the rest of the core is frozen. The runs have no spin. The electron goes to the Fermi level. Our own classical correction, for a charge and its mirror image with the calculated dipole, takes out the repulsion of the hole's periodic images. Charges are Bader's, from critic2, and count the hole's own. They're only a rough guide to a shift, since a hole makes its atom's basin swell, and the border between two atoms of one element moves easily. So a species' gain of Bader electrons overstates what the hole draws from the slab, most of all where its atom is bonded to the surface. A bond here is a distance within about 0.4 Å of the sum of two covalent radii.", "scale": "The calculation gives only differences, so each functional is made to match one measured line of each element, which no shift depends on: C 1s at 290.84 eV in CH4 gas (as given by Wang and Chong, 2025); F 1s at 694.31 eV in HF gas (as given by Beach, 1985); Ir 4f7/2 at 60.8 eV from the Fermi level in iridium (as given by the X-Ray Data Booklet).", "known_errors": "Our lab check was on faces of metals, clean and with atoms or small molecules. r²SCAN missed 19 measured shifts of the substrate's own top atoms by 0.07 eV on average, or 20% of their mean size (RPBE by 0.06 eV and PBEsol by 0.06 eV), and by 0.1 at most, and had the right sign in 15 of the 15 of 0.2 eV or more. It missed 34 binding energies by 0.20 eV on average, or 0.05% (RPBE by 0.26 eV and PBEsol by 0.27 eV), and by 0.7 at most. In a change of those from one species or surface to another it missed by 0.29 eV, or 23% of the changes' mean size. That met our own marks. It had no case like this one, with such a species on this sort of substrate, so these values' errors may be larger. On the molecules by which we chose the PAW files, r²SCAN's shifts differed on average from those of all-electron PySCF, whose whole core relaxes, by 0.05 eV for C (1%; 10 molecules; 0.03 eV in the final-state part alone) and 0.03 eV for F (3%; 8 molecules; 0.01 eV in the final-state part alone). No all-electron calculation has tested the frozen core of Ir. In tests on Al, Cu or Ru, a line moved by 0.02 eV on average and 0.07 at most with the holes twice as far apart, at the same coverage (6 holes, in PBEsol); by 0.01 eV on average and 0.02 at most with a finer k-mesh (6 holes, in PBEsol); by 0.04 eV on average and 0.14 at most with a cutoff of 600 eV and exact projectors (6 holes, in r²SCAN). At the top of a tall species the holes' distance moved one by 0.11 eV. No thicker slab of a metal was tested. No shift of a surface species from a free molecule was checked against measurements, and such a one also has the error of the face's vacuum level. The lines are for this coverage, and include the field of the species in the other cells. In three PBEsol tests outside metals, a quarter of the coverage moved a line by 0.14 to 0.37 eV, or 14 to 27% of the species' change to the vacuum level. A line also depends on its structure: bonds 0.02 Å shorter moved one molecule's Hf 4f by 0.22 eV.", "substrate": {"about": "Its own lines are of a hole in a supercell of 64 atoms of the bulk crystal, at the slab's calculated lattice. The scales' crystals have lattices of their own, so even a pure metal's line can differ a little from the one that sets its scale.", "binding_energy_eV": {"Ir 4f7/2": {"r²SCAN": 60.81, "RPBE": 60.81, "PBEsol": 60.81}}, "clean_face's_work_function_eV": {"r²SCAN": 5.71, "RPBE": 5.47, "PBEsol": 5.73}, "work_function_with_the_species_in_r²SCAN_eV": 5.56}, "lines": [{"line": "C 1s", "atom": "C1", "which_is": "C in CF2, bonded to 2 F, and to Ir of the surface", "atoms_like_it_with_itself": 1, "bond_lengths_ang": {"F": [1.31, 1.31], "surface Ir": [1.87]}, "height_over_the_clean_face's_outermost_heavy_atom_ang": 0.9, "binding_energy_eV": {"r²SCAN": 287.68, "RPBE": 287.51, "PBEsol": 287.71}, "shifts": [{"from": "free CF2's C bonded to 2 F", "eV": {"r²SCAN": -4.81, "RPBE": -4.89, "PBEsol": -4.67}, "initial-state_part_in_r²SCAN_eV": 1.27, "final-state_part_in_r²SCAN_eV": -6.08}], "in_r²SCAN": {"bader_charge_without_and_with_the_hole_e": [1.29, 0.51], "species'_gain_of_bader_electrons_with_the_hole": 1.17, "correction_for_the_hole's_images_already_included_eV": 0.0}}, {"line": "F 1s", "atom": "F2", "which_is": "F in CF2, bonded to C", "atoms_like_it_with_itself": 2, "bond_lengths_ang": {"C": [1.31]}, "height_over_the_clean_face's_outermost_heavy_atom_ang": 1.6, "binding_energy_eV": {"r²SCAN": 686.8, "RPBE": 686.77, "PBEsol": 686.82}, "shifts": [{"from": "free CF2's F bonded to C", "eV": {"r²SCAN": -2.98, "RPBE": -3.11, "PBEsol": -2.98}, "initial-state_part_in_r²SCAN_eV": 0.37, "final-state_part_in_r²SCAN_eV": -3.35}], "in_r²SCAN": {"bader_charge_without_and_with_the_hole_e": [-0.65, 0.03], "species'_gain_of_bader_electrons_with_the_hole": 0.7, "correction_for_the_hole's_images_already_included_eV": -0.05}}, {"line": "Ir 4f7/2", "atom": "Ir3", "which_is": "surface Ir bonded to 9 Ir, and to C of the species", "atoms_like_it_with_itself": 1, "bond_lengths_ang": {"Ir": "2.72 to 2.88", "species C": [1.87]}, "height_over_the_clean_face's_outermost_heavy_atom_ang": -1.0, "binding_energy_eV": {"r²SCAN": 60.95, "RPBE": 60.91, "PBEsol": 60.89}, "shifts": [{"from": "the substrate's own line", "eV": {"r²SCAN": 0.14, "RPBE": 0.1, "PBEsol": 0.08}, "initial-state_part_in_r²SCAN_eV": -0.24, "final-state_part_in_r²SCAN_eV": 0.38}], "in_r²SCAN": {"bader_charge_without_and_with_the_hole_e": [0.11, -0.06], "correction_for_the_hole's_images_already_included_eV": 0.0}}], "agreement_of_the_functionals": {"shifts_whose_sign_they_agree_on": 2, "shifts_whose_sign_they_disagree_on": 0, "other_shifts_within_0.1_eV_of_zero_in_one_or_more": 1, "their_mean_span": "0.14 eV, or 5% of the shifts' mean size"}, "clean_face's_top_atoms'_binding_energies_in_r²SCAN_eV": ["Ir bonded to O and 9 Ir, 1.2 Å deep: 60.71", "Ir bonded to 9 Ir, 1.3 Å deep: 60.08", "Ir bonded to 12 Ir, 3.4 Å deep: 60.88"], "structure": {"about": "In Å, with z along the outward normal. The atoms with lines are numbered, and the rest of the species and the slab's nearest atoms follow.", "cell_ang": [[10.844, 0.0, 0.0], [-5.422, 9.391, 0.0], [0.0, 0.0, 20.0]], "atoms": ["C1 0.00 0.00 0.00", "F2 1.04 0.04 0.79", "Ir3 0.01 0.03 -1.87", "F -1.05 -0.08 0.77", "Ir -1.41 -2.29 -2.06", "Ir 1.43 -2.29 -2.06", "Ir 2.73 -0.03 -2.06", "Ir 1.31 2.42 -2.06", "Ir -2.72 -0.04 -2.06", "Ir -1.29 2.43 -2.05", "O 2.74 1.61 -0.85", "Ir 0.01 -1.52 -4.29", "Ir 1.36 0.81 -4.29", "Ir -1.33 0.81 -4.29", "O -2.72 1.61 -0.86", "O 0.01 -3.11 -0.85"]}, "run_times": ["the ground state of a slab in VASP, in PBEsol and then RPBE and then r²SCAN (71 atoms): 3,153 s on 16 vCPUs (Intel Xeon).", "a core hole of a slab in VASP, in PBEsol and then RPBE and then r²SCAN, 3 runs (71 atoms): 2,386 to 3,325 s each on 16 vCPUs (AMD EPYC)."]}